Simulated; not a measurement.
{"formula": "K4SnO4", "space_group": "P-1", "property": "point defect", "of": {"defect": "K on Sn's site"}, "method": {"name": "r²SCAN supercell at one k-point, searched from several starting structures in PBEsol, corrected for its size, and set against HSE06's band edges", "program": "VASP 6.6.1, with our DFT code for the band edges and the permittivity, and pydefect 0.10.1 for the correction"}, "notes": ["Charges from +3 to −3 were calculated, in a supercell of 54 atoms whose images lie 10.7 Å apart. There, at one mean-value k-point, away from Γ, VASP relaxed 30 defect structures with PBEsol, and then, with r²SCAN, the best at each charge that the defect held. A relaxation stops, often at its first step in the second functional, once it is predicted to gain under 4 meV more in the first or 8 meV in the second, and that gain is counted. One that runs out of steps may have up to 50 meV left. The size correction (after Kumagai and Oba) uses a static permittivity of 6.7 to 8.1 by axis.", "Each charge's spin was chosen at a k-point that splits degenerate levels, and in PBEsol unless another came close there, so a higher one may be the true one. Only the nearest neighbours are listed, so longer bonds may be left out.", "The remaining notes are on the crystal's structure and ground state.", "The gap in r²SCAN is typically 20 to 30% too narrow, by our tests."], "caution": "Some of these results are doubtful; see the notes after them.", "structure": {"cell": {"a": 6.502, "b": 6.516, "c": 9.736, "alpha": 71.77, "beta": 79.76, "gamma": 67.15}, "sites": [["K", "2i", 0.2224, 0.4604, 0.1157], ["K", "2i", 0.2417, 0.2622, 0.5258], ["K", "2i", 0.2573, 0.9129, 0.3314], ["K", "2i", 0.2746, 0.0112, 0.9409], ["Sn", "2i", 0.2785, 0.6549, 0.7467], ["O", "2i", 0.0327, 0.7964, 0.8787], ["O", "2i", 0.1324, 0.66, 0.585], ["O", "2i", 0.4641, 0.3419, 0.8544], ["O", "2i", 0.4679, 0.8468, 0.6921]], "relaxed_in": "r²SCAN", "starting_structure": "a measured one from the Crystallography Open Database"}, "values": {"stable_charges": null, "transition_levels": null}, "ground_state": {"method": "r²SCAN", "program": "our DFT code", "energy_above_hull_meV_per_atom": 0, "magnetic_order": "none"}, "notes_on_the_results": {"notes": ["The band edges are HSE06's, by our DFT code, 4.0 eV apart. Aligned by the mean electrostatic potential, HSE06's valence-band top lies 0.77 eV below r²SCAN's, and its conduction-band bottom 0.29 eV above r²SCAN's, whose gap is 2.96 eV with the supercell's settings. These values leave out spin–orbit coupling, which hardly changes the ground state's gap. Unless it is said below, a deep level stays put while those edges move, so its depth changes by that edge's shift.", "The defect's levels aren't settled, since at a charge of +2 and −2 a run didn't finish or didn't settle, and at a charge of +3 the whole cell rearranged. Started from the same rearrangement, the perfect supercell gains nothing that matters in PBEsol, so the rearrangement is the defect's own, and reaches too far for this cell.", "The study goes on without counting those runs of the defect, so none of the numbers below is settled. That leaves no calculated state at a charge of +3, though one there may be stable. It may lie far lower, so any formation energy below may be far too high, and any charge beyond those that were calculated is a guess. As the Fermi level rises through the gap, the defect's charge goes from +2 to 0, then −1, then −2. (+2/0) lies 1.55 eV above the valence-band top and 2.46 eV below the conduction-band bottom. It takes more than one electron at once (negative U), and there the charge +1 lies 0.54 eV higher. (0/−1) lies 2.43 eV above the valence-band top and 1.57 eV below the conduction-band bottom. (−1/−2) isn't settled: it comes out 2.95 eV above the valence-band top and 1.06 eV below the conduction-band bottom, but would move towards the trapped hole's level by as much as that one is too deep. The crossing (−1/−3) doesn't depend on that, and lies 3.63 eV above the valence-band top.", "At a charge of −3, it has 4 O at 2.52 to 2.56 Å, where Sn had 4 O at 1.98 Å, and lies 0.3 Å off the site, and 3 O atoms have moved 0.6 to 0.7 Å away from the defect's site. At a charge of −1, with two unpaired electrons and 88% of the atoms' spin on four O, it has 4 O at 2.38 to 2.56 Å, where Sn had 4 O at 1.98 Å, and lies 0.5 Å off the site. At a charge of 0, with one unpaired electron and 73% of the atoms' spin on two O, it has 4 O at 2.38 to 2.56 Å, where Sn had 4 O at 1.98 Å, and lies 1.0 Å off the site, and one O atom has moved 1.9 Å off its site, and two O have formed a bond of 1.47 Å. At a charge of +2, with three unpaired electrons and 94% of the atoms' spin on four O, it has 5 O at 2.47 to 2.90 Å, where Sn had 4 O at 1.98 Å, and lies 1.6 Å off the site, and one O atom has moved 2.1 Å off its site, and two O have formed a bond of 1.33 Å. At a charge of −2 the defect has the trapped hole. 71% of its orbital is on one O, with 22% in all on two K nearby. The O's 6 bonds to K, of 2.45 to 2.64 Å, change by between −0.04 and +0.17 Å.", "Formation energy, not settled: 2.62 eV with the Fermi level in mid-gap (−0.48 eV at the valence-band top and −0.01 eV at the conduction-band bottom), under the conditions of growth that favour the defect most, with chemical potentials, counted from the elements at 0 K, of −1.14 eV for K and −5.64 eV for Sn, in equilibrium with solid K₂O from the Materials Project and solid K₂O₂ from the Materials Project. Under the conditions that favour it least, it costs 4.74 eV more. Where the energy is below zero, the defect would form until it had moved the Fermi level.", "At a charge of −1 the defect can capture a hole from the valence-band top, which frees 2.43 eV. Its luminescence isn't settled, since its levels aren't, so these numbers are only for information. The atoms then rearrange, by 15.7 amu^½ Å in mass-weighted distance, and give 0.90 eV to phonons, so the emission peaks at 1.53 eV. Of that relaxation, 0.45 eV is the correction for the cell's size, mostly for the ions' polarisation beyond it. The motion and its forces are only those within the cell. An atom moves by 1.5 Å or more, so that distance is too long if a like site lies nearer. By the forces that set off that motion, the phonons' mean energy is 21 meV, and so the Huang–Rhys factor is 42. That makes the band 0.33 eV wide at half its height in the cold, and 0.52 eV at 300 K. The two states' parabolas cross 0.66 eV up, which is the classical barrier to capture without light. Any error in HSE06's gap passes into these energies.", "At a charge of +3 and +2 at least one starting structure didn't settle, or rearranged the whole cell, and is left out.", "These further numbers aren't settled. A state at a charge of +3 isn't counted, since the whole cell rearranged. If it is counted, then by r²SCAN's own states, at +3, +2, +1, 0, −1 and −3, without the trapped one, (+3/+2) lies 0.98 eV above the valence-band top."], "on_the_method": {"known_error": "This sort of defect wasn't checked systematically, but donors' levels deeper than 0.1 eV were 0.4 eV from measured ones on average, and anion vacancies' 0.6 eV; formation energies were 0.5 eV off for Schottky and Frenkel pairs, nearly all in halides, and a like calculation of neutral oxygen vacancies was 0.8 eV off."}}, "run_times": {"this_property": ["Our DFT code, r²SCAN single point (18 atoms, 32 k-points): 11 s on 4 vCPUs (AMD EPYC 9R14).", "Our DFT code, HSE06 single point with band energies (18 atoms, 32 k-points, bands at 1 k-point): 6.8 min on 16 vCPUs (AMD EPYC).", "Our DFT code, r²SCAN single point with band energies (18 atoms, 60 k-points, bands at 4 k-points): 9 s on 16 vCPUs (AMD EPYC).", "Our DFT code, r²SCAN DFPT Γ-point phonons, permittivity and Born charges with their ground state (18 atoms, 32 k-points, further k-points of its own for the field's response): 52 s on 16 vCPUs (AMD EPYC).", "pydefect, finite-size charge corrections, 37 runs: 2 to 4 s each on 4 vCPUs, summing to 88 s.", "Its runs, timed or not, include those on the perfect crystal, and any on an element, but not those behind its hull of competing phases."]}}